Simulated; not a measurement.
{"formula": "MgZrMo", "space_group": "P4/nmm", "property": "Bader charges", "method": {"name": "r²SCAN, with Bader's analysis of the density", "program": "our DFT code", "known_error": "In our tests on over 100 crystals, our DFT code's and VASP's mean charges of an element differed by 0.01 e in the median, and by about 0.3 e at most, in perchlorates, where our DFT code's match a calculation with all the electrons."}, "notes": ["A Bader charge is not an oxidation state: in a salt it's usually smaller, and in an alloy it also counts how the atoms share the space.", "Our own script averages the atoms' charges, and gives any maximum of the density on a bond between two like atoms of a non-metal or metalloid to those atoms.", "Electrons between the atoms, as in an electride, count as an atom's unless the density has a maximum there."], "structure": {"origin_choice": 2, "cell": {"a": 3.185, "c": 11.99}, "sites": [["Mg", "2c", 0.25, 0.25, 0.0896], ["Zr", "2c", 0.25, 0.25, 0.7152], ["Mo", "2c", 0.25, 0.25, 0.4403]], "relaxed_in": "r²SCAN", "starting_structure": "a calculated one from the Alexandria database"}, "values": {"mean_charges_e": {"Mg": 0.45, "Zr": 0.29, "Mo": -0.75}, "mean_basin_volumes_Å3": {"Mg": 16.9, "Zr": 23.5, "Mo": 20.4}}, "ground_state": {"method": "r²SCAN", "program": "our DFT code", "energy_above_hull_meV_per_atom": 82, "magnetic_order": "none"}, "run_times": {"this_property": ["Our DFT code, r²SCAN single point with Bader charges (6 atoms, 726 k-points): 44 s on 4 vCPUs (AMD EPYC)."]}}